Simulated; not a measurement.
{"formula": "AlN", "crystal": "AlN", "space_group": "P6_3mc", "property": "how much a point defect lowers the lattice thermal conductivity", "of": {"defect": "Re on Al's site", "site": "2b (0.3333, 0.6667, 0.0017)", "charge": 2, "unpaired_electrons": 2, "guest's_distance_from_that_site_in_r²SCAN_Å": 0.13, "masses_amu": {"Re": 186.2, "Al": 27.0}, "1e20_per_cm3_as_percent_of_the_atoms": 0.1}, "series": ["Defects on Al's site in AlN, at a charge of +2, as scatterers of heat", "Re on Al's site in AlN, at each charge, as a scatterer of heat", "Re on Al's site in different crystals, at a charge of +2, as a scatterer of heat"], "method": {"programs": "VASP 6.6.1 for the forces, phono3py 4.13 for three-phonon scattering and the Boltzmann equation, FourPhonon 1.3 for four-phonon scattering, and our own scripts for the sum over the three lowest branches, isotope scattering (by Tamura's formula), relaxations, force constants and T-matrix", "steps": ["The defect's spin and starting structure were taken from a separate search of ours in VASP, among several structures. By that search's energies in r²SCAN, set against HSE06's band edges, this is its stable charge for Fermi levels from 0.69 to 2.47 eV above the valence-band top, in a gap of 5.6 eV.", "It was relaxed in r²SCAN in supercells of 72 and 192 sites, and from r²SCAN's structure in HSE06 and in PBEsol in 72, each at that method's own lattice constants, in a uniform background charge, with its spin held. Since one k-point can distort a defect in the small supercell, r²SCAN relaxed it there with 3 symmetric ones, and the force that one alone then leaves was taken out of the other two methods' relaxations. Its distances and stretching constants are given for the large supercell in r²SCAN, and for the small one in the other two. ", "In each of those, force constants were calculated for the guest and its first neighbours, and for any far-moved or spin-bearing atoms and their neighbours, by moves of ±0.02 Å, with symmetry used for equivalent atoms. In r²SCAN's small supercell that was done for the nearest 18 atoms, out to about the second neighbours, and every method takes the outer ones' part from there. HSE06 and PBEsol take the change from the small supercell to the large one from r²SCAN. Further out, to about 9 Å, the change in the force constants comes from the defect's strain and the pure crystal's third-order constants.", "Each phonon's rate of scattering is the T-matrix's, which holds to all orders for one defect in an endless crystal (after Mingo and others, 2010). It's averaged over the defect's orientations, multiplied by the concentration, and added to the phonon's other rates. A rate that is given for a frequency is a weighted mean over the phonons within about 12% of it, each scaled to it as the fourth power (or within about 20% and as the square, for the pure crystal's). So near a sharp resonance it can be far from the rate at that very frequency. Mass and bonds interfere, so their separate parts don't add up to the whole. A resonance here is a frequency at which one scattering channel's phase shift rises through an odd multiple of π/2, where that channel scatters as strongly as it can. It may be sharp or very broad, and is counted only if the shift goes on by at least 0.1π before it falls back. The shifts are found with the crystal's spectrum smoothed over about 0.2% of its highest frequency, so a resonance that needs a sharper feature of that spectrum, such as a flat band's edge, isn't counted. In 200 tests on coarser grids of frequencies and wavevectors, 96% gave the same result within 3%. In the others the lowest resonance moved by up to 60%, or was found on only one grid.", "The pure crystal was relaxed in each method, at 0 K and with no thermal expansion. HSE06's was relaxed in r²SCAN with the hybrid's change in the forces and stress added, as found in a supercell of 72 atoms.", "Its harmonic force constants come from moving each atom by ±0.02 Å, in r²SCAN in a supercell of 192 atoms. HSE06's and PBEsol's are those, plus the method's own difference from r²SCAN in 72 atoms. Each supercell has one k-point, away from Γ, and a cutoff of 420 eV. The dipoles' long-range part has VASP's Born charges in PBEsol, and the electronic permittivity in r²SCAN from our DFT code. It's multiplied by 1.01 in HSE06 and 0.92 in PBEsol, as fitted to their distant force constants.", "Its third- and fourth-order constants were fitted to the forces in small, randomly shaken supercells, in r²SCAN and in PBEsol. HSE06 has no fit of its own. It takes r²SCAN's, with the third order multiplied by 0.99, the ratio of the two methods' cubic forces in one shaken supercell.", "The conductivity is the lattice's alone, with three-phonon, four-phonon and natural isotope scattering, and is a mean over directions unless one is named. Relaxation times were summed over a mesh of 10,625 wavevectors, except in the three lowest branches, which our own script summed over 6,000 distinct ones that crowd towards Γ. There the three- and four-phonon rates are interpolated, with the three-phonon ones near Γ calculated on meshes two and four times as fine. For longer waves than were calculated, both are taken to fall as the square of the frequency. What the full solution of the Boltzmann equation adds to the relaxation times' result was taken from a mesh of 2,025 wavevectors, and the tunnelling between branches was added."], "known_error": "This method missed our pass mark against measurements at 300 K. For 11 impurities that give few free carriers, r²SCAN's added thermal resistivity is typically off by a factor of 1.6, either way, where the mark was 1.5. The worst three are off by 2.5 to 3, and the conductivity itself typically by 22%. Of 21 pairs of their samples that differ clearly, 15 are in the right order. A twelfth impurity gave no result. It's much worse for dopants that give free carriers. For five in Si, 3C-SiC and GaN, the measured added resistivity is typically four times r²SCAN's, and can be far more, probably because the carriers' own scattering is left out. So these values aren't those of a crystal with that many free carriers. The change in the force constants is cut off beyond the nearest atoms, in every method alike. Against r²SCAN's own forces for a frozen sound wave, on ten dopants, that put the bonds' part of the scattering off by about 10% in the middle of the acoustic band, and by a typical factor of 1.5 (2.7 at worst) at the lowest frequencies tested, either way. Against published calculations of 12 defects, r²SCAN's added resistivity is within 40% for nine. For three shallow dopants it's about two to four times smaller than theirs, which we haven't explained."}, "results": {"r²SCAN": {"mean_conductivity_at_300_K_without_free_carriers_W_per_m_K": {"pure": 339, "1e17 per cm³": 335, "1e18 per cm³": 311, "1e19 per cm³": 231, "1e20 per cm³": 98.4, "1e21 per cm³": 23.6}, "defects_per_cm3_that_lower_it_by": {"a tenth": 1.3e+18, "half": 3e+19}, "with_1e20_defects_per_cm3": {"fall_at_300_K_percent": 71, "added_thermal_resistivity_at_300_K_m_K_per_kW": 7.2, "conductivity_at_300_K_with_part_of_the_scattering_W_per_m_K": {"the change of mass alone": 118, "the change of the bonds alone": 201}, "other_conductivities_W_per_m_K": {"across c, at 300 K": {"pure": 347, "with_defects": 98.1}, "along c, at 300 K": {"pure": 324, "with_defects": 99.2}, "at 200 K": {"pure": 724, "with_defects": 119}, "at 400 K": {"pure": 219, "with_defects": 83.6}, "at 600 K": {"pure": 129, "with_defects": 63.9}, "with boundaries that limit free paths to 20 nm, at 300 K": {"pure": 36.8, "with_defects": 27.2}, "with boundaries that limit free paths to 100 nm, at 300 K": {"pure": 103, "with_defects": 52.2}, "with boundaries that limit free paths to 1000 nm, at 300 K": {"pure": 227, "with_defects": 73.0}}, "below_which_half_of_the_heat_is_carried_by_relaxation_times_at_300_K": {"frequency_THz": {"pure": 5.4}, "free_path_nm": {"pure": 280}}, "mean_scattering_rates_of_phonons_at_300_K_per_ns": {"2 THz": {"by_the_defects": 23, "by_their_mass_alone": 7.4, "by_their_bonds_alone": 0.58, "in_the_pure_crystal": 3.2}, "3 THz": {"by_the_defects": 190, "by_their_mass_alone": 130, "by_their_bonds_alone": 3.8, "in_the_pure_crystal": 7.0}, "4 THz": {"by_the_defects": 360, "by_their_mass_alone": 550, "by_their_bonds_alone": 20, "in_the_pure_crystal": 13}, "6 THz": {"by_the_defects": 84, "by_their_mass_alone": 88, "by_their_bonds_alone": 72, "in_the_pure_crystal": 32}, "8 THz": {"by_the_defects": 100, "by_their_mass_alone": 56, "by_their_bonds_alone": 81, "in_the_pure_crystal": 63}, "12 THz": {"by_the_defects": 130, "by_their_mass_alone": 76, "by_their_bonds_alone": 76, "in_the_pure_crystal": 150}}}, "lowest_resonance": {"frequency_THz": 2.5}, "the_guest's_neighbours": [{"to": "3 N", "distance_Å": 1.92, "stretching_constant_eV_per_Å2": 18.0}, {"to": "1 N", "distance_Å": 1.98, "stretching_constant_eV_per_Å2": 13.1}], "Al's_neighbours_in_the_pure_crystal": [{"to": "3 N", "distance_Å": 1.89, "stretching_constant_eV_per_Å2": 9.0}, {"to": "1 N", "distance_Å": 1.9, "stretching_constant_eV_per_Å2": 8.2}], "principal_stiffnesses_against_moving_that_atom_alone_eV_per_Å2": {"Re": [22.6, 36.9, 36.9], "Al in the pure crystal": [20.8, 23.0, 23.0]}}, "HSE06": {"mean_conductivity_at_300_K_without_free_carriers_W_per_m_K": {"pure": 334, "1e17 per cm³": 330, "1e18 per cm³": 307, "1e19 per cm³": 228, "1e20 per cm³": 96.8, "1e21 per cm³": 23.2}, "defects_per_cm3_that_lower_it_by": {"a tenth": 1.3e+18, "half": 3e+19}, "with_1e20_defects_per_cm3": {"fall_at_300_K_percent": 71, "added_thermal_resistivity_at_300_K_m_K_per_kW": 7.3, "conductivity_at_300_K_with_part_of_the_scattering_W_per_m_K": {"the change of mass alone": 117, "the change of the bonds alone": 196}, "other_conductivities_W_per_m_K": {"across c, at 300 K": {"pure": 342, "with_defects": 96.5}, "along c, at 300 K": {"pure": 320, "with_defects": 97.3}, "at 200 K": {"pure": 712, "with_defects": 116}, "at 400 K": {"pure": 216, "with_defects": 82.3}, "at 600 K": {"pure": 127, "with_defects": 63.0}, "with boundaries that limit free paths to 20 nm, at 300 K": {"pure": 36.8, "with_defects": 27.0}, "with boundaries that limit free paths to 100 nm, at 300 K": {"pure": 102, "with_defects": 51.6}, "with boundaries that limit free paths to 1000 nm, at 300 K": {"pure": 224, "with_defects": 71.8}}, "below_which_half_of_the_heat_is_carried_by_relaxation_times_at_300_K": {"frequency_THz": {"pure": 5.3}, "free_path_nm": {"pure": 280}}, "mean_scattering_rates_of_phonons_at_300_K_per_ns": {"2 THz": {"by_the_defects": 33, "by_their_mass_alone": 7.7, "by_their_bonds_alone": 0.76, "in_the_pure_crystal": 3.3}, "3 THz": {"by_the_defects": 170, "by_their_mass_alone": 140, "by_their_bonds_alone": 5.3, "in_the_pure_crystal": 7.1}, "4 THz": {"by_the_defects": 350, "by_their_mass_alone": 530, "by_their_bonds_alone": 31, "in_the_pure_crystal": 14}, "6 THz": {"by_the_defects": 85, "by_their_mass_alone": 86, "by_their_bonds_alone": 62, "in_the_pure_crystal": 32}, "8 THz": {"by_the_defects": 100, "by_their_mass_alone": 58, "by_their_bonds_alone": 80, "in_the_pure_crystal": 65}, "12 THz": {"by_the_defects": 140, "by_their_mass_alone": 76, "by_their_bonds_alone": 80, "in_the_pure_crystal": 150}}}, "lowest_resonance": {"frequency_THz": 2.4}, "the_guest's_neighbours": [{"to": "3 N", "distance_Å": 1.91, "stretching_constant_eV_per_Å2": 18.6}, {"to": "1 N", "distance_Å": 1.97, "stretching_constant_eV_per_Å2": 13.5}], "Al's_neighbours_in_the_pure_crystal": [{"to": "3 N", "distance_Å": 1.89, "stretching_constant_eV_per_Å2": 8.8}, {"to": "1 N", "distance_Å": 1.9, "stretching_constant_eV_per_Å2": 7.9}], "principal_stiffnesses_against_moving_that_atom_alone_eV_per_Å2": {"Re": [23.1, 38.5, 38.5], "Al in the pure crystal": [20.6, 22.8, 22.8]}}, "PBEsol": {"mean_conductivity_at_300_K_without_free_carriers_W_per_m_K": {"pure": 308, "1e17 per cm³": 305, "1e18 per cm³": 283, "1e19 per cm³": 211, "1e20 per cm³": 88.9, "1e21 per cm³": 21.2}, "defects_per_cm3_that_lower_it_by": {"a tenth": 1.4e+18, "half": 3e+19}, "with_1e20_defects_per_cm3": {"fall_at_300_K_percent": 71, "added_thermal_resistivity_at_300_K_m_K_per_kW": 8.0, "conductivity_at_300_K_with_part_of_the_scattering_W_per_m_K": {"the change of mass alone": 110, "the change of the bonds alone": 174}, "other_conductivities_W_per_m_K": {"across c, at 300 K": {"pure": 314, "with_defects": 88.2}, "along c, at 300 K": {"pure": 297, "with_defects": 90.5}, "at 200 K": {"pure": 644, "with_defects": 106}, "at 400 K": {"pure": 201, "with_defects": 75.9}, "at 600 K": {"pure": 118, "with_defects": 58.2}, "with boundaries that limit free paths to 20 nm, at 300 K": {"pure": 35.5, "with_defects": 26.0}, "with boundaries that limit free paths to 100 nm, at 300 K": {"pure": 97.6, "with_defects": 49.0}, "with boundaries that limit free paths to 1000 nm, at 300 K": {"pure": 211, "with_defects": 67.5}}, "below_which_half_of_the_heat_is_carried_by_relaxation_times_at_300_K": {"frequency_THz": {"pure": 5.2}, "free_path_nm": {"pure": 260}}, "mean_scattering_rates_of_phonons_at_300_K_per_ns": {"2 THz": {"by_the_defects": 100, "by_their_mass_alone": 9.5, "by_their_bonds_alone": 1.1, "in_the_pure_crystal": 3.7}, "3 THz": {"by_the_defects": 200, "by_their_mass_alone": 210, "by_their_bonds_alone": 8.5, "in_the_pure_crystal": 7.8}, "4 THz": {"by_the_defects": 260, "by_their_mass_alone": 410, "by_their_bonds_alone": 60, "in_the_pure_crystal": 15}, "6 THz": {"by_the_defects": 81, "by_their_mass_alone": 72, "by_their_bonds_alone": 60, "in_the_pure_crystal": 36}, "8 THz": {"by_the_defects": 110, "by_their_mass_alone": 65, "by_their_bonds_alone": 81, "in_the_pure_crystal": 70}, "12 THz": {"by_the_defects": 150, "by_their_mass_alone": 72, "by_their_bonds_alone": 91, "in_the_pure_crystal": 180}}}, "lowest_resonance": {"frequency_THz": 2.2}, "the_guest's_neighbours": [{"to": "3 N", "distance_Å": 1.92, "stretching_constant_eV_per_Å2": 18.4}, {"to": "1 N", "distance_Å": 1.98, "stretching_constant_eV_per_Å2": 12.9}], "Al's_neighbours_in_the_pure_crystal": [{"to": "3 N", "distance_Å": 1.89, "stretching_constant_eV_per_Å2": 8.8}, {"to": "1 N", "distance_Å": 1.9, "stretching_constant_eV_per_Å2": 7.9}], "principal_stiffnesses_against_moving_that_atom_alone_eV_per_Å2": {"Re": [20.9, 37.2, 37.2], "Al in the pure crystal": [19.6, 21.8, 21.8]}}}, "agreement": "At 300 K, 1e20 of these defects per cm³ lower the mean conductivity by 71% in r²SCAN, 71% in HSE06 and 71% in PBEsol. So the methods agree closely on the added resistivity, whose largest value is 1.11 times the smallest. Beside that of the Al that it replaces, the guest's mean stiffness is 44% higher in r²SCAN, 51% higher in HSE06 and 51% higher in PBEsol. In every method the change of mass alone scatters more than that of the bonds. The lowest resonance is at 2.5 THz in r²SCAN, 2.4 THz in HSE06 and 2.2 THz in PBEsol.", "structure": {"host": {"cell_in_Å": {"r²SCAN": {"a": 3.105, "c": 4.976}, "HSE06": {"a": 3.104, "c": 4.975}, "PBEsol": {"a": 3.113, "c": 4.982}}, "sites_in_r²SCAN": [["Al", "2b", 0.3333, 0.6667, 0.0017], ["N", "2b", 0.3333, 0.6667, 0.3833]], "starting_structure": "a measured one from the Crystallography Open Database"}, "the_guest's_place_in_r²SCAN_as_fractions_of_the_cell": [0.333, 0.666, 0.975], "nearby_atoms_in_r²SCAN_in_Å_from_the_guest_with_x_along_a_and_y_in_the_plane_of_a_and_b": [["Re", 0.0, 0.0, 0.0], ["N", 1.62, -0.93, -0.48], ["N", 0.0, 1.86, -0.48], ["N", -1.61, -0.93, -0.48], ["N", 0.0, 0.0, 1.98], ["N", 0.0, 0.0, -2.87], ["Al", 1.59, -0.92, -2.45], ["Al", 0.0, 1.84, -2.45], ["Al", -1.59, -0.92, -2.45], ["Al", -1.61, 2.74, 0.15], ["Al", 1.57, -2.77, 0.15], ["Al", 3.18, 0.03, 0.15], ["Al", 1.61, 2.74, 0.15], ["Al", -3.18, 0.03, 0.15], ["Al", -1.57, -2.77, 0.15], ["Al", 1.59, -0.92, 2.64], ["Al", 0.0, 1.84, 2.64], ["Al", -1.59, -0.92, 2.64]]}, "notes": {"on all the methods": ["These values are for this defect alone, spread at random, with no clusters or precipitates. The higher concentrations may be far more than the crystal can dissolve.", "A charged defect comes with free carriers or with other defects that balance its charge, and their own scattering is left out, as is any heat that carriers conduct. For a shallow dopant, the free carriers can scatter more than the dopant does.", "The charge's pull on the ions is included only within the supercell. In 16 tests in r²SCAN, carrying it on to 11 Å by Coulomb's law typically raised the added resistivity by about 10% (from −4 to +21%), so it's probably a little low here, unless other charges screen that pull. The rates at the lowest frequencies typically rose by half, and at most nearly threefold, while some others fell. In 56 more tests it moved the lowest resonance by over 10% in about a tenth, and at most by a factor of two.", "Scattering by the defect's spin, or by its hopping between equivalent distortions, is left out.", "Spin–orbit coupling is left out.", "In r²SCAN, the added resistivity at 1e20 per cm³ changes by 2.1% without the finest mesh of wavevectors, by relaxation times, and by 4% if the second neighbours' own force constants come from the strain alone.", "The pure crystal's own force constants and scattering rates were calculated once beforehand, in 203 core-hours, which the runs below leave out.", "VASP prints its BRMIX warning once in a charged cell's first, rough run, since that starts from neutral atoms' density. That one is harmless."]}, "run_times": ["r²SCAN relaxation in VASP, 3 runs (72 to 192 atoms): 206 to 1,771 s each on 32 vCPUs (AMD EPYC, Intel Xeon).", "r²SCAN relaxation in VASP (72 atoms): 154 s on 16 vCPUs (AMD EPYC).", "r²SCAN force constants in VASP, 2 runs (72 atoms): 622 to 6,686 s each on 16 vCPUs (AMD EPYC, Intel Xeon).", "the change in the force constants, and the supercell's stability, 4 runs: 1 to 2 s each on 4 vCPUs (AMD EPYC, Intel Xeon).", "r²SCAN force constants in VASP, 3 runs (192 atoms): 1,635 to 7,654 s each on 32 vCPUs (AMD EPYC, Intel Xeon).", "the T-matrix, and the Boltzmann equation in phono3py, 3 runs: 207 to 224 s each on 16 vCPUs (Intel Xeon).", "the scattering's phase shifts, for any resonances, 3 runs: 62 to 74 s each on 16 vCPUs (Intel Xeon).", "HSE06 relaxation in VASP, 2 runs (72 atoms): 2,057 to 2,567 s each on 16 vCPUs (AMD EPYC).", "HSE06 single point, with the orbitals' phases, in VASP (72 atoms): 1,764 s on 16 vCPUs (AMD EPYC).", "HSE06 force constants in VASP, 2 runs (72 atoms): 5,404 to 9,709 s each on 16 vCPUs (Intel Xeon).", "PBEsol relaxation in VASP (72 atoms): 351 s on 16 vCPUs (AMD EPYC).", "PBEsol force constants in VASP (72 atoms): 1,702 s on 16 vCPUs (Intel Xeon)."]}